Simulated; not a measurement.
{"formula": "BiSbS3", "space_group": "Pnma", "property": "relaxed structure and formation energy", "method": {"name": "r²SCAN+rVV10", "program": "dft", "known_error": "On crystals of molecules or chains in our tests, it missed measured formation enthalpies by 0.07 eV per atom and volumes by 3% on average. Its competing phases and elements may have used any of our builds. Put on one zero, their energies agreed within 0.13 meV per atom in nine of ten, but about one magnetic run in fifty ended in another state."}, "notes": ["A learned potential took the relaxation's first steps, and DFT finished it. No distortion of lower symmetry was looked for, except any that an order of spins or orbitals brings, so the crystal may be unstable against one.", "The values with spin–orbit coupling rest on a further run, with no atom moved. All the others leave it out. In our tests on four compounds of Pb, formation energies lay 0.12 eV per atom below measured enthalpies on average without the coupling, and 0.03 below with it.", "The hull is built from a list of measured and predicted phases of these elements, in the same method. Most of those were relaxed by a learned potential and then loosely by DFT, which in a few left the potential's cell as it was.", "Without spin–orbit coupling, which lowers free atoms of Tl, Pb, Bi and Po, the cohesive energy is too high.", "A label such as S1 counts that element's sites, in the structure's order.", "Without spin–orbit coupling, the gap in r²SCAN+rVV10 of a compound of Pb, Bi or Po can be far wider than the real one, as it is in PbTe and Bi₂Te₃.", "With spin–orbit coupling a gap in r²SCAN+rVV10 is usually too narrow, so it needn't be nearer the real one than the gap without."], "structure": {"cell": {"a": 10.571, "b": 3.935, "c": 12.783}, "sites": [["Bi", "4c", 0.1668, 0.25, 0.0334], ["Sb", "4c", 0.0325, 0.25, 0.6404], ["S", "4c", 0.1383, 0.25, 0.4653], ["S", "4c", 0.3216, 0.25, 0.2059], ["S", "4c", 0.4641, 0.25, 0.6245]], "relaxed_in": "r²SCAN+rVV10", "before_relaxation": {"source": "a calculated one from the Alexandria database", "space_group": "Pnma", "cell": {"a": 10.685, "b": 3.974, "c": 13.193}, "sites": [["Bi", "4c", 0.1645, 0.25, 0.0361], ["Sb", "4c", 0.0322, 0.25, 0.6357], ["S", "4c", 0.1387, 0.25, 0.4661], ["S", "4c", 0.3235, 0.25, 0.2003], ["S", "4c", 0.4662, 0.25, 0.6243]]}}, "values": {"formation_energy_eV_per_atom": -0.361, "energy_above_hull_meV_per_atom": 25, "cohesive_energy_eV_per_atom": 3.28, "band_gap_eV": 1.49, "gap_is_direct": false, "least_direct_gap_eV": 1.51, "density_g_per_cm3": 5.33, "volume_Å3_per_atom": 26.59, "magnetic_order": "none", "formation_energy_with_spin_orbit_eV_per_atom": -0.292, "band_gap_with_spin_orbit_eV": 1.06, "least_direct_gap_with_spin_orbit_eV": 1.07, "dimensions_of_bonding": 1, "is_polar": false, "nearest_neighbours_Å": {"Sb–S": 2.5, "Bi–S": 2.67}, "neighbours": {"Bi": "6 S at 2.67 to 2.98 Å [BiS₆ octahedron, uneven bonds, angles 80 to 108°]", "Sb": "6 S (3 at 2.50 to 2.64 and 3 at 2.99 to 3.09 Å)", "S1": "3 Sb (1 at 2.50 and 2 at 2.99 Å) and 2 Bi at 2.98 Å", "S2": "2 Sb at 2.64 Å and 1 Bi at 2.75 Å", "S3": "3 Bi (2 at 2.67 and 1 at 2.94 Å) and 1 Sb at 3.09 Å"}, "shortest_distances_of_other_pairs_Å": {"Bi–Bi": 3.94, "Sb–Sb": 3.94, "Bi–Sb": 3.98}, "lowest_mixture_of_other_formulas": [{"formula": "Bi2S3", "space_group": "Pnma", "share_of_atoms": 0.5, "formation_energy_eV_per_atom": -0.454, "structure_is_from": "the Materials Project"}, {"formula": "Sb2S3", "space_group": "Pnma", "share_of_atoms": 0.5, "formation_energy_eV_per_atom": -0.319, "structure_is_from": "the Materials Project"}], "energy_above_that_mixture_meV_per_atom": 25}, "notes_on_the_results": {"notes": ["Through its 6 S, Bi shares edges with 4 Bi and 3 Sb, and corners with 5 Sb. Through its 6 S, Sb shares edges with 3 Bi and 4 Sb, and corners with 5 Bi.", "The strongest bonds, judged by their lengths, form chains, and the shortest contact between those is Sb–S at 2.99 Å.", "The formation energy is relative to rhombohedral Bi, rhombohedral Sb and orthorhombic S₈.", "Another structure of this formula, one from the Materials Project in space group Pnma too but with its atoms arranged differently, lies 23 meV per atom below the crystal. That structure has a formation energy of −0.384 eV per atom and 24.7 Å³ per atom, and is listed with 20 atoms in its primitive cell. On its own mesh of k-points, that structure's gap is 1.3 eV in r²SCAN+rVV10.", "No moments survive from a start with parallel spins.", "The band gap is indirect, from a point near k = (0.05, 0.05, 0.33) to a point near k = (0.36, 0, 0). At their nearest, the two edges' k-points lie 0.26 Å⁻¹ apart. The least direct gap lies at a point near k = (0.33, 0, 0). Here k is in the reciprocal axes of the conventional cell."]}, "run_times": {"relaxation_and_ground_state": ["The learned potential PET-MAD, first guess at the structure, which DFT may not use (20 atoms): 16 s on 4 vCPUs (AMD EPYC).", "r²SCAN+rVV10 single point, 2 runs (20 atoms): 12 s (12 k-points) and 22 s (20 k-points, spin-polarised) on 4 vCPUs (AMD EPYC).", "r²SCAN+rVV10 relaxation, 2 runs (20 atoms): 12 s (84 k-points, 2 steps) and 17 s (20 k-points, 10 steps) on 16 vCPUs (AMD EPYC).", "r²SCAN+rVV10 single point with band energies, 3 runs (20 atoms, 20 k-points): from 8 s (bands at 22 k-points) to 13 s (bands at 44 k-points) on 16 vCPUs (AMD EPYC), summing to 31 s.", "r²SCAN+rVV10+SOC single point with band energies, 2 runs (20 atoms, 12 k-points): 20 s (bands at 15 k-points) and 28 s (with a search for the band edges over many further k-points) on 16 vCPUs (AMD EPYC).", "Together these used 32 vCPU-minutes."]}}